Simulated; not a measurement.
{"formula": "CuSbS2", "space_group": "Pnma", "property": "surface energy and band edges", "of": {"face": "(0 1 0)", "termination": "CuSbS2, with CuSbS2 at 1.89 Å beneath it as cut"}, "method": {"name": "r²SCAN+rVV10 on a slab, with HSE06 for the band edges that are marked so", "program": "dft", "known_error": "In our tests on ten faces, ionisation energies were on average 0.4 eV off in HSE06 and 0.8 in r²SCAN, and up to 1.1 and 1.7 too low (MgO), and seven faces' affinities 0.3 and 0.4 eV off on average, and up to 0.9 and 1.2; the surface energy is untested."}, "notes": ["The band edges are the crystal's own, and leave out the face's states in the gap.", "Layers, chains or molecules can stay where the learned potential left them, with forces under the limit, so the outer atoms' moves are unsure.", "The slab is bare and stoichiometric. A learned potential (PET-OMat) chose its cut and starting positions, from which r²SCAN+rVV10 relaxed it, with its middle held. A reconstruction may have been missed.", "The values leave out spin–orbit coupling.", "The remaining notes are on the crystal's structure and ground state.", "r²SCAN+rVV10 puts Cu's and Ag's filled d levels too high, so such a compound's gap is typically 0.6 to 1.1 eV too narrow, and can close."], "caution": "The crystal's structure or ground state is in some doubt; see the notes after the results.", "values": {"surface_energy_J_per_m2": 0.48, "ionisation_energy_eV": 5.12, "electron_affinity_eV": 4.14, "ionisation_energy_hse06_eV": 5.57, "electron_affinity_hse06_eV": 3.95, "gap_at_face_eV": 0.87, "empty_surface_states_below_conduction_bottom_eV": 0.11, "tensile_surface_stress_averaged_over_directions_N_per_m": 0.2, "outer_atoms_move_out_from_slab_middle_A": {"Cu": -0.73, "Sb": -0.23, "S": 0.02}}, "measured": ["The measured ionisation energy is 4.98 eV, by x-ray photoemission, on a polycrystalline film (Whittles et al., 2017).", "The measured electron affinity is 3.43 eV, as ionisation energy less the indirect gap at 300 K, by photoemission and optical absorption, on a polycrystalline film (Whittles et al., 2017).", "A measured value depends on the face, and on how clean and flat the surface was.", "Measured on CuSbS2 (Pnma): electron affinity 3.43 eV (XPS).", "Measured on CuSbS2 (Pnma): ionisation energy 4.98 eV (thermally treated, after in vacuo surface cleaning, residual Na and oxide, XPS).", "Measured on CuSbS2 (Pnma): ionisation energy 4.98 eV (XPS)."], "structure": {"cell": {"a": 6.045, "b": 3.772, "c": 14.41}, "sites": [["Cu", "4c", 0.2458, 0.25, 0.1736], ["Sb", "4c", 0.2738, 0.25, 0.9364], ["S", "4c", 0.1216, 0.25, 0.3224], ["S", "4c", 0.378, 0.25, 0.5986]], "relaxed_in": "r²SCAN+rVV10", "starting_structure": "a measured one from the Crystallography Open Database", "slab": {"atoms": 80, "thickness_A": 18.9, "surface_cell": {"a": 6.05, "b": 14.41, "gamma": 90.0}}}, "ground_state": {"method": "r²SCAN+rVV10", "program": "dft", "energy_above_hull_meV_per_atom": 2, "magnetic_order": "none"}, "notes_on_the_results": {"notes": ["The cut breaks 4.6 Cu–S (2.30 Å) and 4.6 Sb–S (2.58 Å) bonds per nm², besides 4.6 Sb–S (3.14 Å) contacts, for the two new faces together.", "The remaining notes are on the crystal's structure and ground state.", "Learned potentials relaxed some other structures of this formula and put them higher, and DFT didn't calculate them, so one may still be lower."]}, "run_times": {"this_property": ["The learned potential PET-OMat, first guess at the structure, which DFT may not use (16 atoms): 15 s on 4 vCPUs (AMD EPYC).", "The learned potential PET-OMat, screening and relaxations of candidate slabs, 3 runs (at most 128 atoms): from 50 s (1 face) to 4.7 min (14 faces) on 16 vCPUs, summing to 7.7 min.", "r²SCAN+rVV10 relaxation in a fixed cell, 8 runs (cell with vacuum): from 11 s (16 atoms, 15 k-points, 6 steps) to 2.1 min (80 atoms, 12 k-points, 6 steps) on 16 vCPUs (AMD EPYC), summing to 6.7 min.", "r²SCAN+rVV10 single point, 7 runs (16 atoms): from 13 s (15 k-points, cell with vacuum) to 29 s (24 k-points, cell with vacuum) on 4 vCPUs (AMD EPYC), summing to 2.3 min.", "r²SCAN+rVV10 single point, 10 runs: from 10 s (16 atoms, 40 k-points, cell with vacuum) to 88 s (80 atoms, 16 k-points, cell with vacuum) on 16 vCPUs (AMD EPYC), summing to 6.3 min.", "r²SCAN+rVV10 single point with band energies, 4 runs (cell with vacuum): from 49 s (32 atoms, 40 k-points, bands at 26 k-points) to 2.1 min (80 atoms, 16 k-points, bands at 15 k-points) on 16 vCPUs (AMD EPYC), summing to 6.2 min.", "r²SCAN+rVV10 single point with band energies, 2 runs (16 atoms, bands at 1 k-point): 12 s (24 k-points) and 18 s (64 k-points) on 4 vCPUs (AMD EPYC).", "HSE06 single point with band energies (16 atoms, 64 k-points, bands at 4 k-points): 49 s on 16 vCPUs (AMD EPYC).", "HSE06 single point, 4 runs (cell with vacuum): from 92 s (16 atoms, 8 k-points) to 29 min (48 atoms, 6 k-points) on 16 vCPUs (AMD EPYC), summing to 48 min.", "Together these used 20 vCPU-hours.", "These runs were for 4 cuts of its faces together."]}}